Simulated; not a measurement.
{"formula": "GeS", "space_group": "P4_2/mnm", "property": "spin–orbit splittings at the band edges", "method": {"name": "r²SCAN with spin–orbit coupling", "program": "dft", "known_error": "In our tests on 11 semiconductors with no atom heavier than tellurium, r²SCAN's split-off energies were typically 5% under the measured ones (in Carrier and Wei, arXiv:cond-mat/0403409), while its gaps are usually too narrow, and its spin splittings have had only one test against measurement (Sakano et al., arXiv:1205.3005)."}, "notes": ["The bands, and so the gap, were made self-consistent with spin–orbit coupling, with no atom moved.", "The crystal has an inversion, which with time reversal keeps every level twofold, so no band's spins are split.", "Coordinates of k are in the reciprocal axes of the conventional cell."], "caution": "The crystal's structure or ground state is in some doubt; see the notes after the results.", "structure": {"cell": {"a": 5.537, "c": 5.445}, "sites": [["Ge", "4f", 0.2204, 0.2204, 0], ["S", "4g", 0.2288, 0.7712, 0]], "relaxed_in": "r²SCAN", "starting_structure": "a calculated one from the Alexandria database"}, "values": {"r²SCAN_gap_without_the_coupling_eV": 0.21, "r²SCAN_gap_with_the_coupling_eV": 0.2, "valence_top_at": "A", "conduction_bottom_at": "near k = (0.5, 0.49, 0.5)", "valence_spin_splitting_meV": 0, "valence_spin_splitting_coefficient_α_eV_Å": 0, "conduction_spin_splitting_meV": 0, "conduction_spin_splitting_coefficient_α_eV_Å": 0}, "measured": ["Measured on GeS (Pnma): band gap 1.6 eV.", "Measured on GeS (orthorhombic, Pnma): band gap 1.8 eV."], "ground_state": {"method": "r²SCAN", "program": "dft", "energy_above_hull_meV_per_atom": 146, "magnetic_order": "none"}, "notes_on_the_results": {"notes": ["Without the coupling, neither edge is a threefold level that lies clear of the other bands, so no split-off energy is given.", "The remaining notes are on the crystal's structure and ground state.", "Another structure of this formula, a measured one (COD 2107064) in space group Pnma, whose strongest bonds, judged by their lengths, form layers, lies 101 meV per atom below the crystal.", "In r²SCAN, a gap as narrow as this crystal's is often half the real one, or less."]}, "run_times": {"this_property": ["r²SCAN+SOC single point with band energies (8 atoms, 5×5×5 k-mesh, with a search for the band edges over many further k-points): 6 s on 16 vCPUs (AMD EPYC)."]}}